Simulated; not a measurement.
{"material": "amorphous SiO₂/largely crystalline HfO₂ with an oxide layer of 75% Ta and 25% Nb", "family": "dipole layers between amorphous silica and largely crystalline hafnia", "design": {"dopant": "Ta", "codopant": "Nb", "share": 25}, "added_cations_1e14_per_cm2": {"Nb": 1.81, "Ta": 5.44}, "method": "Learned potentials made this structure. NEP89 quenched the two films, and PET-MAD relaxed them, and then, with every mass set to 25 u, melted the middle of the stack at 5000 K, held it at 3200 K for 4.5 ps, cooled it to 1400 K in 9 ps and then to 100 K, and relaxed it. r²SCAN at 500 eV (PAW, Γ point, dipole correction) then relaxed it for up to 12 steps, towards 0.12 eV/Å. Atoms tagged 0 stayed where the potentials put them, and those tagged 2 moved as one body. The undoped stacks' and crystalline oxides' values were calculated beforehand in the DFT code, with the same PAW files. A threshold shift is the vacuum step of a blank, which is the same stack with a layer of HfO₂, less this stack's.", "check_against_measurements": "This method missed its check: for six elements, differences between mean shifts were 0.32 V off, where 0.25 was allowed and predicting no change gives 0.44. That supports a large change's direction, and not its size. The other quantities are unchecked. No measured shift was compared for Nb.", "limits": "There is no silicon channel, gate metal or fixed charge, and the layer was put at the interface by hand. The potentials have no explicit long-range electrostatics. PET-MAD's energies favour large dipoles more than r²SCAN's do, so it probably exaggerates differences between layers. The slab's free faces can set its gap. The melt's height is fixed by an assumed volume for each oxide, which the added thickness mostly repeats.", "note": "This is one small glass. Its step scatters from glass to glass by 0.6 to 1.2 V, depending on the layer, so only the mean of many is a prediction. A state's shares are as the DFT code divides it among the atoms, and another division would give other shares.", "zero_of_the_shifts": "The blank only adds HfO₂ to HfO₂, which should shift nothing, yet its vacuum step lies 0.26 ± 0.05 V from that of the stack with no layer, for an unknown cause. So the zero of these shifts is unsure by about that much, and those from the blank were mostly more negative than the measured ones. This layer's mean shift is negative from the blank and positive from the stack with no layer, so the calculation doesn't show which way it moves a threshold.", "threshold_shift_of_all_cells_V": {"mean": -0.196, "standard_error": 0.076, "cells": 127, "mean_from_the_stack_with_no_layer": 0.067}, "r2SCAN": {"vacuum_step_hafnia_less_silica_eV": -1.393, "slab_gap_eV": 3.699, "highest_filled_state_shares": {"O": 0.96, "Si": 0.0, "Hf": 0.03, "Ta": 0.01, "Nb": 0.0}, "lowest_empty_state_shares": {"O": 0.32, "Si": 0.02, "Hf": 0.0, "Ta": 0.12, "Nb": 0.53}, "threshold_shift_V": -0.461, "largest_force_left_eV_per_angstrom": 0.054, "dopants": {"Nb": {"effective_coordination_number": 4.86, "oxygen_bond_angstrom": 1.908, "share_of_its_oxygens_on_Si": 0.5, "share_of_its_oxygens_on_Hf": 0.1}, "Ta": {"effective_coordination_number": 5.09, "oxygen_bond_angstrom": 1.937, "share_of_its_oxygens_on_Si": 0.1, "share_of_its_oxygens_on_Hf": 0.66}}, "Si_O_Si_bridges": 44, "oxygens_on_one_Si": 8, "O_O_bonds": 0}, "structure_from_the_learned_potentials": {"cell_angstrom": [10.5, 10.5, 30.0], "elements": "O O O O O O O O O O Si O O Si O Si O Si Si Si O O Si O Si Si O O O O O O O O O Si Si Si Si O O O O Si Si Si Si O O O O O O Si O Si Si Si O Si Si O O O Si O O O O O O O Hf O O Hf O O O Hf Hf O Hf O Hf Hf Hf Hf O Hf O O Hf O O O Hf Hf Hf O O O O O O O O O O O O Hf Hf O Hf Hf O O O Hf O O Hf O O O O O Hf O O O O O O Hf O O Hf O O O O Hf O Ta Ta O O O O O O O Ta O Nb Ta O O O O O O Ta O O Ta O O Nb O", "tags": "0000001010011001100101110011100000010111111100110101001010111010101111111112112222111122112121221122222111122212112212111111212121221221221122221111111111111111111111111111", "positions_angstrom": [[5.554, 1.892, 6.318], [6.562, 4.452, 5.81], [10.26, 9.547, 7.756], [0.335, 1.472, 8.874], [4.855, 10.169, 7.683], [3.696, 0.195, 5.342], [9.705, 4.523, 11.455], [0.95, 10.071, 5.429], [1.268, 8.373, 12.402], [6.982, 8.707, 7.784], [5.445, 3.518, 6.612], [2.428, 4.917, 12.432], [5.228, 1.742, 11.018], [2.313, 3.588, 6.246], [0.058, 5.784, 8.021], [3.397, 7.56, 9.644], [3.672, 6.309, 10.604], [0.138, 5.9, 6.407], [1.889, 1.726, 8.478], [4.993, 9.074, 11.326], [4.656, 7.613, 8.588], [1.931, 7.4, 8.977], [0.828, 7.486, 13.678], [7.859, 3.677, 9.824], [2.177, 0.62, 5.802], [10.296, 10.442, 9.084], [5.772, 5.363, 12.682], [1.087, 3.018, 17.57], [9.263, 1.951, 11.373], [8.821, 9.131, 5.725], [3.919, 3.954, 6.154], [5.776, 3.847, 8.202], [0.394, 7.495, 6.057], [2.238, 0.575, 7.41], [6.264, 9.827, 5.542], [5.781, 1.017, 12.365], [7.304, 8.705, 6.17], [3.695, 2.246, 10.922], [0.78, 6.29, 9.351], [10.298, 6.383, 13.115], [8.796, 0.03, 9.728], [6.309, 5.749, 10.104], [3.527, 8.835, 10.649], [2.838, 4.981, 10.896], [7.601, 5.665, 6.252], [6.919, 4.729, 9.006], [8.658, 0.44, 11.305], [4.885, 10.16, 12.516], [7.612, 5.646, 7.875], [1.518, 5.003, 9.98], [9.173, 5.46, 5.806], [9.533, 9.844, 12.116], [2.057, 3.175, 7.794], [10.387, 9.056, 6.213], [0.79, 9.783, 10.195], [5.102, 0.3, 6.198], [6.442, 6.355, 11.593], [5.566, 8.991, 8.548], [3.103, 2.144, 12.424], [0.622, 9.707, 11.799], [8.576, 3.401, 11.264], [7.103, 7.134, 5.715], [5.689, 7.743, 11.876], [1.957, 2.213, 5.38], [9.551, 6.106, 11.722], [1.336, 4.87, 5.896], [5.89, 9.523, 10.036], [8.018, 6.564, 11.882], [3.8, 3.784, 10.485], [10.212, 6.862, 10.432], [2.825, 1.512, 9.78], [7.247, 0.471, 12.03], [4.736, 2.868, 19.296], [4.773, 1.638, 20.963], [8.28, 6.98, 20.894], [1.341, 7.188, 23.126], [3.563, 6.85, 18.746], [5.012, 4.477, 20.528], [8.34, 5.823, 24.601], [10.091, 4.523, 24.23], [4.843, 1.939, 23.129], [4.843, 5.82, 24.598], [10.035, 5.809, 20.382], [8.308, 1.701, 21.037], [8.369, 3.038, 19.361], [4.231, 0.739, 16.758], [6.589, 9.772, 24.228], [6.593, 4.527, 24.228], [1.142, 9.024, 17.243], [6.663, 0.352, 20.49], [6.589, 8.3, 22.836], [6.669, 9.764, 18.644], [1.34, 1.938, 23.13], [1.412, 6.718, 20.954], [1.339, 8.628, 24.651], [8.338, 0.57, 24.605], [1.478, 8.029, 18.901], [9.988, 0.317, 20.608], [10.088, 9.774, 24.229], [3.092, 3.049, 22.844], [10.091, 3.05, 22.842], [8.338, 8.629, 24.648], [4.844, 3.38, 24.655], [4.608, 2.553, 17.363], [8.379, 9.654, 20.505], [6.872, 4.547, 18.596], [0.586, 4.017, 20.426], [4.837, 0.57, 24.6], [10.091, 8.299, 22.838], [3.09, 8.301, 22.838], [1.412, 1.54, 21.058], [8.34, 7.188, 23.123], [3.251, 5.743, 20.445], [3.039, 8.698, 20.066], [4.84, 7.188, 23.124], [3.092, 4.523, 24.231], [6.643, 1.856, 19.13], [1.341, 5.819, 24.599], [0.884, 0.661, 15.339], [8.168, 8.268, 18.868], [9.453, 4.692, 18.489], [9.101, 9.739, 17.697], [7.688, 0.729, 17.059], [10.072, 1.765, 19.198], [8.341, 3.38, 24.655], [4.843, 6.95, 21.023], [10.088, 5.771, 22.643], [6.37, 7.236, 19.093], [8.341, 1.937, 23.13], [3.011, 1.368, 19.02], [1.34, 3.377, 24.658], [3.083, 0.522, 22.644], [2.924, 3.931, 19.454], [3.091, 5.772, 22.644], [10.086, 0.521, 22.645], [3.043, 0.111, 20.617], [4.84, 8.628, 24.652], [6.588, 0.522, 22.644], [6.642, 5.692, 20.475], [5.018, 9.681, 20.629], [1.338, 0.569, 24.603], [6.592, 5.772, 22.641], [6.593, 3.05, 22.841], [3.089, 9.775, 24.229], [0.015, 8.397, 14.756], [4.783, 8.369, 19.165], [2.622, 4.884, 14.319], [7.031, 4.496, 15.356], [10.02, 7.608, 19.267], [8.223, 2.694, 17.26], [4.145, 9.459, 17.771], [4.355, 4.309, 14.499], [8.312, 4.48, 20.767], [8.755, 0.241, 15.488], [1.405, 2.689, 19.442], [2.138, 6.776, 14.27], [6.18, 3.902, 13.813], [0.68, 4.795, 17.153], [3.437, 0.879, 14.952], [1.029, 9.771, 20.049], [1.565, 3.282, 14.397], [8.044, 6.76, 17.266], [2.221, 5.144, 16.189], [1.136, 5.967, 18.534], [10.34, 9.787, 16.01], [9.73, 4.997, 15.982], [5.747, 2.031, 13.629], [8.021, 4.946, 16.994], [6.009, 0.455, 16.16], [7.567, 3.55, 12.534], [2.042, 1.502, 13.941], [1.264, 0.432, 12.611]]}, "structure_after_r2SCAN": {"cell_angstrom": [10.5, 10.5, 30.0], "elements": "O O O O O O O O O O Si O O Si O Si O Si Si Si O O Si O Si Si O O O O O O O O O Si Si Si Si O O O O Si Si Si Si O O O O O O Si O Si Si Si O Si Si O O O Si O O O O O O O Hf O O Hf O O O Hf Hf O Hf O Hf Hf Hf Hf O Hf O O Hf O O O Hf Hf Hf O O O O O O O O O O O O Hf Hf O Hf Hf O O O Hf O O Hf O O O O O Hf O O O O O O Hf O O Hf O O O O Hf O Ta Ta O O O O O O O Ta O Nb Ta O O O O O O Ta O O Ta O O Nb O", "tags": "0000001010011001100101110011100000010111111100110101001010111010101111111112112222111122112121221122222111122212112212111111212121221221221122221111111111111111111111111111", "positions_angstrom": [[5.554, 1.892, 6.318], [6.562, 4.452, 5.81], [10.26, 9.547, 7.756], [0.335, 1.472, 8.874], [4.855, 10.169, 7.683], [3.696, 0.195, 5.342], [9.743, 4.485, 11.434], [0.95, 10.071, 5.429], [1.284, 8.308, 12.383], [6.982, 8.707, 7.784], [5.445, 3.518, 6.612], [2.404, 4.771, 12.429], [5.277, 1.699, 10.985], [2.313, 3.588, 6.246], [0.058, 5.784, 8.021], [3.413, 7.524, 9.662], [3.662, 6.278, 10.644], [0.138, 5.9, 6.407], [1.889, 1.726, 8.478], [5.018, 9.034, 11.33], [4.656, 7.613, 8.588], [1.954, 7.368, 8.985], [0.905, 7.391, 13.657], [7.869, 3.672, 9.814], [2.177, 0.62, 5.802], [10.296, 10.442, 9.084], [5.832, 5.343, 12.741], [1.302, 2.735, 17.629], [9.281, 1.924, 11.346], [8.821, 9.131, 5.725], [3.919, 3.954, 6.154], [5.776, 3.847, 8.202], [0.394, 7.495, 6.057], [2.238, 0.575, 7.41], [6.264, 9.827, 5.542], [5.811, 0.978, 12.342], [7.304, 8.705, 6.17], [3.739, 2.203, 10.912], [0.805, 6.258, 9.349], [10.333, 6.315, 13.121], [8.801, -0.002, 9.733], [6.31, 5.723, 10.128], [3.544, 8.793, 10.676], [2.848, 4.927, 10.903], [7.601, 5.665, 6.252], [6.919, 4.729, 9.006], [8.686, 0.412, 11.307], [4.914, 10.128, 12.51], [7.612, 5.646, 7.875], [1.545, 4.96, 9.96], [9.173, 5.46, 5.806], [9.567, 9.827, 12.128], [2.057, 3.175, 7.794], [10.387, 9.056, 6.213], [0.802, 9.791, 10.203], [5.102, 0.3, 6.198], [6.476, 6.32, 11.621], [5.566, 8.991, 8.548], [3.184, 2.033, 12.424], [0.652, 9.669, 11.81], [8.602, 3.377, 11.242], [7.103, 7.134, 5.715], [5.729, 7.714, 11.886], [1.957, 2.213, 5.38], [9.586, 6.061, 11.72], [1.336, 4.87, 5.896], [5.897, 9.501, 10.039], [8.057, 6.528, 11.884], [3.844, 3.75, 10.505], [10.252, 6.83, 10.445], [2.837, 1.506, 9.771], [7.279, 0.43, 12.038], [4.913, 2.517, 19.373], [4.954, 1.29, 21.036], [8.46, 6.632, 20.984], [1.523, 6.815, 23.214], [3.751, 6.511, 18.834], [5.196, 4.127, 20.6], [8.523, 5.449, 24.689], [10.273, 4.15, 24.318], [5.025, 1.566, 23.216], [5.025, 5.446, 24.686], [10.215, 5.476, 20.462], [8.502, 1.357, 21.119], [8.564, 2.718, 19.451], [4.443, 0.398, 16.713], [6.771, 9.398, 24.316], [6.776, 4.153, 24.316], [1.292, 8.745, 17.356], [6.851, 0.001, 20.572], [6.772, 7.926, 22.924], [6.824, 9.425, 18.726], [1.522, 1.564, 23.218], [1.599, 6.378, 21.031], [1.522, 8.255, 24.739], [8.521, 0.197, 24.693], [1.65, 7.689, 18.978], [10.169, -0.023, 20.691], [10.271, 9.4, 24.316], [3.274, 2.676, 22.932], [10.273, 2.676, 22.93], [8.52, 8.256, 24.736], [5.026, 3.006, 24.743], [4.813, 2.155, 17.435], [8.565, 9.321, 20.556], [7.036, 4.217, 18.698], [0.731, 3.661, 20.493], [5.02, 0.197, 24.688], [10.273, 7.926, 22.926], [3.273, 7.927, 22.926], [1.583, 1.204, 21.137], [8.522, 6.814, 23.211], [3.444, 5.404, 20.524], [3.231, 8.394, 20.083], [5.022, 6.814, 23.212], [3.274, 4.15, 24.318], [6.848, 1.507, 19.208], [1.524, 5.445, 24.687], [1.195, 0.421, 15.467], [8.347, 7.929, 18.905], [9.621, 4.383, 18.565], [9.229, 9.418, 17.731], [7.851, 0.448, 17.143], [10.257, 1.407, 19.239], [8.524, 3.007, 24.743], [5.018, 6.597, 21.116], [10.27, 5.397, 22.731], [6.541, 6.914, 19.186], [8.523, 1.563, 23.218], [3.169, 1.033, 19.11], [1.522, 3.004, 24.746], [3.266, 0.148, 22.732], [3.106, 3.58, 19.552], [3.273, 5.399, 22.732], [10.269, 0.148, 22.733], [3.217, -0.221, 20.703], [5.023, 8.254, 24.74], [6.77, 0.148, 22.732], [6.814, 5.36, 20.556], [5.196, 9.341, 20.701], [1.52, 0.196, 24.69], [6.775, 5.398, 22.729], [6.776, 2.677, 22.929], [3.272, 9.401, 24.317], [0.144, 8.272, 14.796], [4.971, 8.074, 19.196], [2.665, 4.761, 14.315], [7.098, 4.291, 15.424], [10.186, 7.277, 19.341], [8.366, 2.428, 17.341], [4.354, 9.134, 17.769], [4.406, 4.228, 14.506], [8.484, 4.138, 20.855], [9.032, 0.136, 15.614], [1.58, 2.351, 19.505], [2.218, 6.665, 14.22], [6.245, 3.841, 13.826], [0.803, 4.485, 17.222], [3.685, 0.736, 14.91], [1.2, 9.396, 20.187], [1.677, 3.1, 14.449], [8.213, 6.421, 17.358], [2.232, 5.037, 16.178], [1.308, 5.632, 18.618], [10.565, 9.601, 16.108], [9.837, 4.617, 16.048], [5.797, 1.99, 13.612], [8.146, 4.606, 17.061], [6.234, 0.108, 16.156], [7.618, 3.525, 12.532], [2.219, 1.35, 13.984], [1.317, 0.343, 12.683]]}, "run_times": ["melt and quench of 2 cells with the learned potential PET-MAD, 64 runs (172 atoms): 3,466 to 6,627 s each on 4 vCPUs (AMD EPYC, Intel Xeon).", "r²SCAN relaxation, 128 runs (172 atoms): 137 to 808 s each on 16 vCPUs (AMD EPYC, Intel Xeon).", "HSE06 single point, 4 runs (172 atoms): 474 to 618 s each on 16 vCPUs (AMD EPYC)."]}